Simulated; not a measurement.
{"material": "amorphous SiO₂/largely crystalline HfO₂ with an oxide layer of W", "family": "dipole layers between amorphous silica and largely crystalline hafnia", "design": {"dopant": "W", "codopant": null, "share": 50}, "added_cations_1e14_per_cm2": {"W": 7.26}, "method": "Learned potentials made this structure. NEP89 quenched the two films, and PET-MAD relaxed them, and then, with every mass set to 25 u, melted the middle of the stack at 5000 K, held it at 3200 K for 4.5 ps, cooled it to 1400 K in 9 ps and then to 100 K, and relaxed it. r²SCAN at 500 eV (PAW, Γ point, dipole correction) then relaxed it for up to 12 steps, towards 0.12 eV/Å. Atoms tagged 0 stayed where the potentials put them, and those tagged 2 moved as one body. The undoped stacks' and crystalline oxides' values were calculated beforehand in the DFT code, with the same PAW files. A threshold shift is the vacuum step of a blank, which is the same stack with a layer of HfO₂, less this stack's.", "check_against_measurements": "This method missed its check: for six elements, differences between mean shifts were 0.32 V off, where 0.25 was allowed and predicting no change gives 0.44. That supports a large change's direction, and not its size. The other quantities are unchecked. No measured shift was compared for W.", "limits": "There is no silicon channel, gate metal or fixed charge, and the layer was put at the interface by hand. The potentials have no explicit long-range electrostatics. PET-MAD's energies favour large dipoles more than r²SCAN's do, so it probably exaggerates differences between layers. The slab's free faces can set its gap. The melt's height is fixed by an assumed volume for each oxide, which the added thickness mostly repeats.", "note": "This is one small glass. Its step scatters from glass to glass by 0.6 to 1.2 V, depending on the layer, so only the mean of many is a prediction. A state's shares are as the DFT code divides it among the atoms, and another division would give other shares.", "zero_of_the_shifts": "The blank only adds HfO₂ to HfO₂, which should shift nothing, yet its vacuum step lies 0.26 ± 0.05 V from that of the stack with no layer, for an unknown cause. So the zero of these shifts is unsure by about that much, and those from the blank were mostly more negative than the measured ones. This layer's mean shift is negative from the blank and positive from the stack with no layer, so the calculation doesn't show which way it moves a threshold.", "threshold_shift_of_all_cells_V": {"mean": -0.239, "standard_error": 0.08, "cells": 127, "mean_from_the_stack_with_no_layer": 0.022}, "r2SCAN": {"vacuum_step_hafnia_less_silica_eV": -2.622, "slab_gap_eV": 2.799, "highest_filled_state_shares": {"O": 0.96, "Si": 0.0, "Hf": 0.02, "W": 0.02}, "lowest_empty_state_shares": {"O": 0.37, "Si": 0.0, "Hf": 0.05, "W": 0.58}, "threshold_shift_V": 1.532, "largest_force_left_eV_per_angstrom": 0.101, "dopants": {"W": {"effective_coordination_number": 4.84, "oxygen_bond_angstrom": 1.856, "share_of_its_oxygens_on_Si": 0.11, "share_of_its_oxygens_on_Hf": 0.64}}, "Si_O_Si_bridges": 46, "oxygens_on_one_Si": 4, "O_O_bonds": 0}, "structure_from_the_learned_potentials": {"cell_angstrom": [10.5, 10.5, 31.0], "elements": "O O O Si O O Si Si O O O O O O Si O O Si Si O O O Si O O Si Si Si Si O O O Si Si O O O O O O O O O Si O Si O O O O O O Si Si Si O Si O Si O Si O O Si O Si Si O O O O O O O Hf Hf O O O Hf O O O Hf O Hf Hf O O O O Hf O Hf O O Hf O Hf O Hf O O Hf O Hf O O O O O O Hf O O O O Hf Hf Hf O O O O O Hf O Hf O O O Hf Hf Hf O O Hf O Hf O O O O O O O W W O O O W O O W W O O O O O O O O O O O O O W O O O W O W", "tags": "01010100010011000111100111110000001010000111001100110011100000001111001121211112211112222111111121111222212212222111221122211112121121122122112111111111111111111111111111111111", "positions_angstrom": [[1.491, 1.993, 8.892], [2.267, 4.373, 10.217], [9.067, 2.102, 5.386], [2.035, 0.066, 12.747], [9.126, 8.83, 7.544], [3.302, 3.797, 12.524], [10.117, 4.784, 8.268], [3.852, 3.66, 6.555], [1.049, 8.034, 7.61], [5.348, 8.386, 10.224], [8.272, 7.332, 5.543], [5.706, 0.946, 8.113], [7.321, 2.095, 9.888], [0.377, 10.097, 9.096], [5.2, 6.271, 7.17], [8.322, 10.027, 5.348], [3.523, 3.583, 8.115], [0.67, 0.948, 9.914], [2.174, 4.718, 11.809], [0.645, 4.312, 12.222], [7.995, 8.273, 11.411], [2.605, 4.09, 5.643], [10.39, 8.672, 8.546], [1.275, 0.478, 11.353], [9.213, 6.109, 11.815], [8.46, 2.12, 11.049], [6.672, 9.096, 10.894], [9.775, 4.662, 11.43], [1.323, 4.971, 6.017], [8.034, 4.657, 5.74], [4.728, 7.453, 6.164], [4.507, 6.543, 8.617], [7.152, 0.854, 8.864], [3.943, 8.838, 6.46], [2.702, 7.902, 10.242], [4.949, 4.838, 6.465], [10.076, 4.696, 9.839], [9.481, 3.463, 7.564], [6.614, 1.457, 5.667], [8.233, 0.871, 7.645], [0.058, 4.29, 5.278], [7.292, 10.006, 9.709], [1.248, 0.129, 14.186], [4.042, 7.954, 9.316], [1.112, 4.947, 7.645], [1.286, 8.006, 5.998], [9.814, 1.71, 10.292], [3.656, 2.218, 10.436], [4.82, 10.1, 6.033], [6.773, 6.34, 7.431], [8.625, 3.581, 11.703], [9.881, 7.653, 9.672], [9.26, 3.594, 5.947], [5.319, 1.043, 6.523], [2.712, 3.037, 9.387], [3.156, 1.194, 12.86], [3.919, 2.351, 12.048], [9.29, 6.03, 7.628], [9.034, 8.709, 5.919], [0.013, 8.662, 5.27], [8.076, 6.075, 6.547], [2.578, 8.879, 5.609], [1.52, 6.485, 5.52], [8.101, 0.973, 6.022], [6.159, 9.917, 12.192], [2.001, 7.815, 11.721], [9.46, 7.586, 11.227], [2.355, 6.292, 12.185], [3.565, 8.89, 8.039], [4.25, 2.17, 6.127], [5.466, 2.092, 12.39], [8.097, 1.114, 12.253], [6.898, 5.39, 25.024], [0.652, 1.651, 19.933], [4.186, 5.627, 25.124], [4.451, 9.109, 21.261], [3.708, 0.138, 19.741], [4.93, 7.187, 21.167], [8.36, 10.212, 20.47], [4.303, 1.724, 25.163], [8.21, 0.275, 25.166], [0.282, 10.29, 21.712], [7.386, 4.154, 21.835], [6.433, 7.044, 19.473], [8.38, 5.0, 19.486], [6.968, 7.317, 24.337], [1.404, 3.583, 23.555], [5.265, 7.34, 25.557], [10.484, 3.507, 25.143], [7.115, 0.01, 17.485], [8.405, 4.367, 15.77], [8.62, 5.517, 17.447], [2.078, 7.332, 18.251], [6.763, 0.347, 19.373], [8.248, 1.354, 22.813], [7.425, 6.968, 17.768], [9.561, 9.098, 24.959], [0.03, 7.187, 21.915], [4.03, 5.349, 21.374], [2.465, 6.467, 22.083], [9.464, 1.414, 21.194], [8.027, 8.075, 25.73], [8.314, 6.2, 23.193], [9.177, 5.127, 24.718], [5.694, 1.974, 23.73], [1.569, 10.253, 19.849], [2.717, 2.134, 24.082], [4.897, 5.414, 23.309], [1.52, 10.436, 17.888], [2.332, 5.04, 24.561], [2.981, 0.016, 25.323], [8.486, 9.031, 23.248], [6.388, 3.896, 23.576], [5.553, 5.204, 19.929], [3.363, 9.485, 23.019], [4.815, 3.272, 21.571], [10.26, 6.787, 25.203], [4.176, 8.954, 24.793], [3.908, 2.023, 17.521], [1.419, 7.064, 20.271], [4.634, 3.674, 25.638], [5.494, 0.035, 25.284], [8.022, 3.314, 24.622], [0.228, 8.693, 19.751], [8.064, 7.235, 20.728], [9.118, 5.431, 21.41], [4.44, 0.082, 17.107], [9.388, 1.819, 24.5], [9.918, 3.397, 21.008], [0.209, 0.369, 25.111], [2.2, 3.845, 21.622], [6.85, 3.68, 19.691], [6.83, 0.134, 23.658], [9.368, 8.707, 21.331], [0.38, 8.093, 11.886], [2.88, 7.367, 25.019], [1.69, 0.238, 23.59], [0.427, 5.309, 20.337], [1.296, 6.845, 23.812], [5.801, 8.788, 23.39], [0.299, 1.901, 23.009], [10.471, 5.017, 23.127], [0.838, 8.814, 23.926], [5.508, 0.528, 21.467], [5.43, 2.025, 19.212], [5.759, 8.488, 15.896], [4.071, 1.746, 20.816], [1.096, 3.534, 20.003], [10.119, 1.11, 16.253], [5.951, 9.002, 19.724], [2.361, 1.718, 16.222], [3.321, 5.853, 17.78], [5.513, 2.333, 16.45], [2.625, 8.667, 20.62], [1.125, 0.365, 16.091], [6.585, 0.851, 13.385], [10.254, 6.633, 18.182], [7.433, 10.461, 14.76], [9.958, 6.372, 15.767], [7.038, 2.497, 14.322], [5.081, 0.427, 14.494], [2.251, 6.112, 16.19], [6.973, 4.048, 17.699], [2.613, 9.042, 12.592], [2.897, 5.497, 19.608], [0.765, 8.83, 16.118], [2.719, 1.132, 21.799], [0.972, 3.877, 18.312], [2.985, 2.61, 19.488], [0.737, 7.136, 16.701], [3.756, 4.155, 17.415], [4.778, 6.776, 17.897], [5.717, 4.891, 15.181], [6.72, 3.637, 15.732], [7.949, 1.995, 19.882], [5.9, 10.16, 16.063]]}, "structure_after_r2SCAN": {"cell_angstrom": [10.5, 10.5, 31.0], "elements": "O O O Si O O Si Si O O O O O O Si O O Si Si O O O Si O O Si Si Si Si O O O Si Si O O O O O O O O O Si O Si O O O O O O Si Si Si O Si O Si O Si O O Si O Si Si O O O O O O O Hf Hf O O O Hf O O O Hf O Hf Hf O O O O Hf O Hf O O Hf O Hf O Hf O O Hf O Hf O O O O O O Hf O O O O Hf Hf Hf O O O O O Hf O Hf O O O Hf Hf Hf O O Hf O Hf O O O O O O O W W O O O W O O W W O O O O O O O O O O O O O W O O O W O W", "tags": "01010100010011000111100111110000001010000111001100110011100000001111001121211112211112222111111121111222212212222111221122211112121121122122112111111111111111111111111111111111", "positions_angstrom": [[1.491, 1.993, 8.892], [2.264, 4.376, 10.206], [9.067, 2.102, 5.386], [2.033, 0.066, 12.686], [9.126, 8.83, 7.544], [3.319, 3.802, 12.502], [10.117, 4.784, 8.268], [3.852, 3.66, 6.555], [1.049, 8.034, 7.61], [5.361, 8.372, 10.197], [8.272, 7.332, 5.543], [5.706, 0.946, 8.113], [7.325, 2.105, 9.876], [0.355, 10.108, 9.072], [5.2, 6.271, 7.17], [8.322, 10.027, 5.348], [3.523, 3.583, 8.115], [0.666, 0.951, 9.882], [2.176, 4.716, 11.797], [0.655, 4.289, 12.217], [8.005, 8.262, 11.395], [2.605, 4.09, 5.643], [10.39, 8.672, 8.546], [1.294, 0.46, 11.296], [9.249, 6.113, 11.83], [8.473, 2.14, 11.02], [6.685, 9.067, 10.855], [9.786, 4.661, 11.43], [1.323, 4.971, 6.017], [8.034, 4.657, 5.74], [4.728, 7.453, 6.164], [4.507, 6.543, 8.617], [7.152, 0.854, 8.864], [3.943, 8.838, 6.46], [2.713, 7.908, 10.244], [4.949, 4.838, 6.465], [10.076, 4.697, 9.841], [9.481, 3.463, 7.564], [6.614, 1.457, 5.667], [8.233, 0.871, 7.645], [0.058, 4.29, 5.278], [7.309, 10.004, 9.7], [1.17, 0.153, 14.076], [4.042, 7.951, 9.304], [1.112, 4.947, 7.645], [1.286, 8.006, 5.998], [9.833, 1.736, 10.286], [3.636, 2.208, 10.415], [4.82, 10.1, 6.033], [6.773, 6.34, 7.431], [8.624, 3.588, 11.701], [9.909, 7.651, 9.68], [9.26, 3.594, 5.947], [5.319, 1.043, 6.523], [2.7, 3.041, 9.372], [3.131, 1.211, 12.842], [3.903, 2.35, 12.014], [9.29, 6.03, 7.628], [9.034, 8.709, 5.919], [0.013, 8.662, 5.27], [8.076, 6.075, 6.547], [2.578, 8.879, 5.609], [1.52, 6.485, 5.52], [8.101, 0.973, 6.022], [6.153, 9.894, 12.145], [2.008, 7.82, 11.715], [9.478, 7.586, 11.23], [2.339, 6.291, 12.177], [3.565, 8.89, 8.039], [4.25, 2.17, 6.127], [5.458, 2.057, 12.304], [8.124, 1.097, 12.204], [6.803, 5.358, 24.818], [0.551, 1.626, 19.75], [4.091, 5.595, 24.918], [4.366, 9.068, 21.072], [3.642, 0.116, 19.573], [4.835, 7.152, 20.977], [8.268, 10.187, 20.275], [4.208, 1.692, 24.957], [8.115, 0.244, 24.96], [0.19, 10.258, 21.527], [7.305, 4.118, 21.634], [6.352, 7.025, 19.292], [8.326, 4.967, 19.287], [6.873, 7.286, 24.131], [1.309, 3.551, 23.348], [5.17, 7.308, 25.351], [10.389, 3.476, 24.937], [7.071, -0.018, 17.33], [8.299, 4.47, 15.567], [8.559, 5.537, 17.271], [2.037, 7.372, 18.042], [6.668, 0.318, 19.187], [8.155, 1.321, 22.612], [7.381, 6.984, 17.613], [9.466, 9.066, 24.753], [-0.056, 7.162, 21.704], [3.937, 5.315, 21.17], [2.375, 6.439, 21.879], [9.364, 1.392, 20.991], [7.932, 8.044, 25.524], [8.218, 6.168, 22.987], [9.082, 5.095, 24.511], [5.598, 1.942, 23.524], [1.495, 10.232, 19.677], [2.622, 2.102, 23.876], [4.802, 5.382, 23.103], [1.501, 10.488, 17.736], [2.237, 5.008, 24.355], [2.886, -0.016, 25.117], [8.39, 8.999, 23.042], [6.293, 3.864, 23.369], [5.476, 5.171, 19.744], [3.267, 9.468, 22.817], [4.716, 3.242, 21.419], [10.165, 6.755, 24.997], [4.081, 8.922, 24.587], [3.835, 2.039, 17.319], [1.333, 7.039, 20.057], [4.539, 3.643, 25.432], [5.399, 0.003, 25.077], [7.926, 3.282, 24.416], [0.145, 8.686, 19.542], [7.984, 7.197, 20.533], [9.037, 5.402, 21.217], [4.393, 0.096, 16.981], [9.293, 1.787, 24.294], [9.825, 3.372, 20.809], [0.114, 0.338, 24.905], [2.117, 3.825, 21.429], [6.788, 3.662, 19.478], [6.735, 0.102, 23.452], [9.284, 8.684, 21.116], [0.392, 8.113, 11.891], [2.784, 7.336, 24.813], [1.595, 0.206, 23.384], [0.35, 5.274, 20.151], [1.201, 6.813, 23.606], [5.706, 8.756, 23.184], [0.198, 1.877, 22.808], [10.378, 4.987, 22.925], [0.743, 8.782, 23.72], [5.414, 0.509, 21.3], [5.34, 2.018, 19.045], [5.652, 8.466, 15.717], [3.988, 1.724, 20.626], [1.006, 3.505, 19.803], [10.056, 1.176, 16.125], [5.872, 8.974, 19.56], [2.301, 1.756, 16.032], [3.256, 5.882, 17.568], [5.44, 2.378, 16.278], [2.544, 8.63, 20.421], [1.05, 0.416, 15.951], [6.593, 0.843, 13.283], [10.241, 6.585, 17.978], [7.398, 10.434, 14.666], [9.885, 6.459, 15.552], [7.037, 2.494, 14.205], [5.059, 0.444, 14.389], [2.197, 6.164, 15.969], [6.896, 4.069, 17.505], [2.628, 9.045, 12.592], [2.809, 5.503, 19.39], [0.685, 8.884, 15.979], [2.606, 1.116, 21.589], [0.845, 3.827, 18.113], [2.899, 2.603, 19.298], [0.68, 7.165, 16.492], [3.658, 4.181, 17.225], [4.726, 6.778, 17.715], [5.594, 4.879, 14.934], [6.638, 3.682, 15.54], [7.858, 1.968, 19.678], [5.834, 10.133, 15.918]]}, "run_times": ["melt and quench of 2 cells with the learned potential PET-MAD, 64 runs (176 atoms): 2,266 to 5,828 s each on 4 vCPUs (AMD EPYC, Intel Xeon).", "r²SCAN relaxation, 126 runs (176 atoms): 113 to 816 s each on 16 vCPUs (AMD EPYC, Intel Xeon).", "HSE06 single point, 4 runs (176 atoms): 574 to 992 s each on 16 vCPUs (AMD EPYC, Intel Xeon).", "r²SCAN relaxation (176 atoms): 554 s on 16 vCPUs (AMD EPYC)."]}